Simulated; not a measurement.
{"formula": "BaMg3Sn2", "space_group": "C2/m", "property": "Bader charges", "method": {"name": "r²SCAN, with Bader's analysis of the density", "program": "our DFT code", "known_error": "In our tests on over 100 crystals, our DFT code's and VASP's mean charges of an element differed by 0.01 e in the median, and by about 0.3 e at most, in perchlorates, where our DFT code's match a calculation with all the electrons."}, "notes": ["Sites are numbered by element in the order of the structure's list, and are given only where an element's atoms differ by 0.05 e or more.", "A Bader charge is not an oxidation state: in a salt it's usually smaller, and in an alloy it also counts how the atoms share the space.", "Our own script averages the atoms' charges, and gives any maximum of the density on a bond between two like atoms of a non-metal or metalloid to those atoms.", "Electrons between the atoms, as in an electride, count as an atom's unless the density has a maximum there.", "The values leave out spin–orbit coupling."], "structure": {"cell": {"a": 18.301, "b": 4.721, "c": 8.862, "beta": 115.18}, "sites": [["Ba", "4i", 0.1451, 0, 0.0613], ["Mg", "4i", 0.0449, 0, 0.382], ["Mg", "4i", 0.3179, 0, 0.5521], ["Mg", "4i", 0.4099, 0, 0.3398], ["Sn", "4i", 0.198, 0, 0.6875], ["Sn", "4i", 0.4846, 0, 0.8217]], "relaxed_in": "r²SCAN", "starting_structure": "a calculated one from the Alexandria database"}, "values": {"mean_charges_e": {"Ba": 1.26, "Mg": 1.28, "Sn": -2.55}, "charges_of_unlike_sites_e": {"Mg1": 1.2, "Mg2": 1.43, "Mg3": 1.22, "Sn1": -2.84, "Sn2": -2.27}, "mean_basin_volumes_Å3": {"Ba": 31.2, "Mg": 10.3, "Sn": 55.5}}, "ground_state": {"method": "r²SCAN", "program": "our DFT code", "energy_above_hull_meV_per_atom": 16, "magnetic_order": "none"}, "run_times": {"this_property": ["Our DFT code, r²SCAN single point with Bader charges (12 atoms, 288 k-points): 20 s on 16 vCPUs (AMD EPYC)."]}}